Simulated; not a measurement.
{"formula": "KBaVCl6", "space_group": "P-31c", "property": "magnetic ground state among collinear orders", "method": {"name": "r²SCAN+U+rVV10 (U = 1 eV on V)", "program": "dft", "known_error": "On oxides and halides with a U in our tests, it told rightly whether a magnet has a net moment or is an antiferromagnet in 158 of 184, missed measured ordered moments by 0.3 μB on average, and gave an order to 10 of 11 that really have none. Its competing phases and elements may have used any of our builds. Put on one zero, their energies agreed within 0.13 meV per atom in nine of ten, but about one magnetic run in fifty ended in another state."}, "notes": ["The moments are spins alone, and a site's is that within a sphere whose radius is about 0.4 of its atom's shortest bond.", "In our tests on five chlorides and bromides, the gap in r²SCAN with a U was up to 1.5 eV too narrow."], "caution": "Some of these results are doubtful; see the notes after them.", "structure": {"cell": {"a": 7.354, "c": 11.377}, "sites": [["K", "2b", 0, 0, 0], ["Ba", "2c", "1/3", "2/3", 0.25], ["V", "2d", "2/3", "1/3", 0.25], ["Cl", "12i", 0.0675, 0.3984, 0.6288]], "relaxed_in": "r²SCAN+U+rVV10 (U = 1 eV on V)", "starting_structure": "a calculated one from the Alexandria database"}, "values": {"magnetic_order": "ferromagnetic", "kind_of_order_is_decided_in_this_method": false, "net_moment_μB_per_formula_unit": 2.0, "magnetisation_T": 0.087, "site_moments_μB": {"V": 1.76}, "list_of_orders": [{"order": "parallel spins", "energy_meV_per_magnetic_atom": 0}, {"order": "spins opposed in 1/3 of the V–V pairs at 7.10 Å and 2/3 at 7.35 Å", "energy_meV_per_magnetic_atom": 0.2}, {"order": "spins opposed in half of the V–V pairs at 7.10 Å and 2/3 at 7.35 Å", "energy_meV_per_magnetic_atom": 0.3}, {"order": "spins opposed in half of the V–V pairs at 7.10 Å and none at 7.35 Å", "energy_meV_per_magnetic_atom": 0.3}, {"order": "spins opposed in all of the V–V pairs at 7.10 Å and none at 7.35 Å", "energy_meV_per_magnetic_atom": 0.7}]}, "ground_state": {"method": "r²SCAN+U+rVV10", "program": "dft", "energy_above_hull_meV_per_atom": 71}, "notes_on_the_results": {"notes": ["By their coarse meshes of k-points, the list's energies can be several meV off.", "The magnetic order is undecided, since the lowest states are too close to rank with confidence. One of them has opposed spins and no net moment, and the values are for another. The spins lie 7.1 Å or more apart and hardly couple, so they would be paramagnetic at all but the lowest temperatures.", "This is the lowest state found from 12 collinear starts. The list's distances and energies, per V, are from rougher runs with fewer k-points, on the structure relaxed from parallel spins. With the full k-points, and relaxed only where that promised a gain, the best other state lies 0.2 meV per V higher. The gap depends on the order: in r²SCAN+U+rVV10 and on the same k-points, another state, with opposed spins and no net moment, has a gap that is 0.05 eV wider. The list leaves out further states, from +0.4 up.", "The electrons with a U may settle in several states, and this is the lowest that a search found in this cell."]}}